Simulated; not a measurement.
{"reaction": "IrCl(PF3)2 → IrCl(PF3) + PF3", "what": "Loss of PF3 from chlorobis(trifluorophosphine)iridium as a neutral molecule, in the gas", "ligands": {"PF3": "trifluorophosphine"}, "about": "Each species is calculated as one uncharged molecule in vacuum, in its lowest form found, whatever its form in a real solid, liquid or vapour. Molecules are chosen to fill series, and some have never been made.", "method": {"program": "Our DFT code, in Gaussian basis sets, with all electrons and scalar relativity (X2C).", "structures": "Shapes, conformers and spins were searched with the learned potential OrbMol-v2. The lowest few of each spin were then relaxed in PBE0-D3(BJ), which also gave the harmonic vibrations. That used x2c-TZVPPall on C and H, and the energies' basis on other atoms.", "energies": "Single points on those structures, each with a search for lower electronic states, in x2c-TZVPPall (quadruple zeta from K on) with added diffuse functions, and with no counterpoise correction. Open shells are unrestricted, and so is a singlet where that lowers it. Each species has the spin that is lowest in ωB97M-V, which is the main method. ωB97M(2) is a double hybrid. Its second-order term can fail badly for a partly filled d shell, above all in the first row.", "CCSD(T)": "On restricted Hartree–Fock orbitals, in x2c-TZVPPall, plus MP2's change on going to x2c-QZVPPall with added diffuse functions. Hf to Hg instead have cc-pwCVTZ-PP and cc-pwCVQZ-PP, with core potentials. The valence is correlated, with any shells just under it, and the rest is frozen. It isn't extrapolated to a complete basis.", "ωB97M-V in PySCF": "A repeat in a second code, PySCF, on the same structures, in def2-TZVPPD, which has core potentials beyond Kr and otherwise no relativity.", "thermal_terms": "An ideal gas at 1 bar, of rigid rotors with PBE0-D3(BJ)'s unscaled harmonic vibrations. The entropy of modes under about 100 cm⁻¹ is damped by Grimme's formula. Only one conformer counts, so entropies and free energies of floppy molecules are rough. All the methods share these terms, and the spin–orbit shift.", "charges_and_bond_orders": "Intrinsic charges and spin populations come from our DFT code's own form of intrinsic atomic orbitals, and bond orders are Wiberg–Mayer indices in similar orbitals.", "spin_orbit_coupling": "Its shift is that of self-consistent two-component PBE0, in a triple-zeta basis with spin–orbit core potentials on heavy atoms. A light degenerate radical has its first-order lowering instead, and a free F, Cl or Br atom has its hydride's shift plus that lowering (an atom's from our DFT code's built-in PBE atom)."}, "check_against_measurements": "This reaction counts as unchecked, as the check had too few cases like it. On 25 measured binding enthalpies of neutral ligands (mostly CO on transition metals, and amines and ethers on group 13), ωB97M-V is off by a mean of 13 kJ/mol (12%), and misses the marks that were set beforehand.", "check_of_the_search": "Of 139 random reactions that were searched again, with 2.5 times the effort and other random starts, 0 of 263 species and 2 of 32 saddles came out over 4 kJ/mol lower. The largest fall in a barrier was 41 kJ/mol (13%). The reaction enthalpies moved by a mean of 0.1 kJ/mol (0.04%). That leaves out 1 whose repeat hadn't ended.", "doubts": ["Some of these results are doubtful; see the notes after them."], "products_less_reactants": {"enthalpy_at_298_K_kJ_per_mol": {"ωB97M-V": 235.3, "PBE0-D3(BJ)": 262.7, "r²SCAN-D4": 284.9, "ωB97M(2)": 281.4, "CCSD(T)": 279.1, "ωB97M-V in PySCF": 228.0}, "agreement": "The 6 values agree on its sign. They span 57 kJ/mol, or 24% of ωB97M-V's.", "its_parts_kJ_per_mol": {"ωB97M-V electronic energy": 269.3, "spin–orbit shift": -25.5, "PBE0-D3(BJ) zero-point energy": -9.5, "heating to 298 K": 1.1}, "PBE0-D3(BJ)_entropy_at_298_K_J_per_mol_K": 195, "ωB97M-V_Gibbs_energy_at_1_bar_kJ_per_mol": {"298 K": 177, "500 K": 136, "700 K": 95}, "D3(BJ)_dispersion's_part_of_PBE0's_value_kJ_per_mol": 15.1}, "the_broken_bond_in_PBE0-D3(BJ)": {"ligand": "PF3", "distances_Å": {"Ir–P": 2.099}, "bond_order": 1.07, "relaxed_force_constant_N_per_m": 329, "ligand's_intrinsic_charge_e": 0.26, "ligand's_Bader_charge_e": 0.23, "electronic_energy_to_part_the_unrelaxed_fragments_kJ_per_mol": 302, "their_relaxation_afterwards_kJ_per_mol": {"the rest": -3, "the ligand": -3}}, "ceilings_on_the_rate": {"method": "A rough ceiling, as no path was searched: the equilibrium constant, times the rate at which the two products would rejoin if every collision of hard spheres 5 Å across did so, and at most kT/h. A barrier to rejoining, a change of spin or the need to line up makes the real rate lower, perhaps by powers of ten. It's the forward rate alone, in the high-pressure limit, so a small molecule at a reactor's pressure can be far slower, and a surface far faster. The rates aren't checked against measurements, and an error of 10 kJ/mol changes one 8-fold at 300 °C. The methods share their entropies, whose error can be tenfold too, and isn't in the spread.", "200 °C": {"log10_of_the_rate_per_s": {"ωB97M-V": -6.0, "PBE0-D3(BJ)": -9.0, "r²SCAN-D4": -11.4, "ωB97M(2)": -11.0, "CCSD(T)": -10.8}, "spread_across_methods_in_powers_of_ten": 5.5, "in_ωB97M-V": {"set_by": "the products' parting", "ΔH_kJ_per_mol": 233, "log10_of_the_prefactor_of_exp(−ΔH/RT)_per_s": 19.8}}, "300 °C": {"log10_of_the_rate_per_s": {"ωB97M-V": -1.4, "PBE0-D3(BJ)": -3.9, "r²SCAN-D4": -5.9, "ωB97M(2)": -5.6, "CCSD(T)": -5.4}, "spread_across_methods_in_powers_of_ten": 4.5, "in_ωB97M-V": {"set_by": "the products' parting", "ΔH_kJ_per_mol": 232, "log10_of_the_prefactor_of_exp(−ΔH/RT)_per_s": 19.7}}, "400 °C": {"log10_of_the_rate_per_s": {"ωB97M-V": 1.8, "PBE0-D3(BJ)": -0.4, "r²SCAN-D4": -2.1, "ωB97M(2)": -1.8, "CCSD(T)": -1.6}, "spread_across_methods_in_powers_of_ten": 3.8, "in_ωB97M-V": {"set_by": "the products' parting", "ΔH_kJ_per_mol": 231, "log10_of_the_prefactor_of_exp(−ΔH/RT)_per_s": 19.7}}}, "species": [{"species": "IrCl(PF3)2", "name": "chlorobis(trifluorophosphine)iridium", "formula": "ClF6IrP2", "spin": "singlet", "spins_tried": ["singlet", "triplet"], "starts_relaxed": {"by the learned potential": 22, "by DFT, until clearly higher": 6}, "in_PBE0-D3(BJ)": {"bonds_to_the_centre": [{"ligand": "Cl", "count": 1, "distances_Å": {"Ir–Cl": 2.208}, "bond_order": 0.59, "relaxed_force_constant_N_per_m": 278, "ligand's_intrinsic_charge_e": -0.47}, {"ligand": "PF3", "count": 2, "distances_Å": {"Ir–P": 2.099}, "bond_order": 1.07, "relaxed_force_constant_N_per_m": 329, "ligand's_intrinsic_charge_e": 0.26}], "angles_degrees": {"Cl–Ir–P": [137], "P–Ir–P": [86]}, "centre's_charge_e": {"intrinsic": -0.05, "Bader": 0.03}, "dipole_moment_D": 1.63, "highest_filled_level_eV": -7.64, "orbital_gap_eV": 4.42, "zero_point_energy_kJ_per_mol": 62.5, "entropy_at_298_K_J_per_mol_K": 461, "strongest_harmonic_infrared_bands_[cm⁻¹,km/mol]": [[552, 151], [892, 364], [917, 279], [926, 260], [967, 515]], "atoms_Å": "Ir 0.000 0.000 0.000; Cl 1.589 0.284 1.507; F -0.534 -0.044 -3.151; P -0.502 0.821 -1.865; F 0.483 1.919 -2.338; F -1.835 1.584 -2.083; F -3.122 -0.607 -0.315; P -1.698 -1.214 -0.222; F -1.820 -2.233 -1.384; F -1.924 -2.178 0.970"}}, {"species": "IrCl(PF3)", "name": "chloro(trifluorophosphine)iridium", "formula": "ClF3IrP", "spin": "triplet", "⟨S²⟩_in_ωB97M-V": 2.004, "spins_tried": ["singlet", "triplet"], "electronic_energies_of_other_low_spins_over_this_one_kJ_per_mol": {"broken-symmetry singlet (a mixture of spins, with ⟨S²⟩ = 0.36 in ωB97M-V)": {"ωB97M-V": 26.8, "PBE0-D3(BJ)": 19.8, "r²SCAN-D4": 7.2, "ωB97M(2)": 9.1}}, "starts_relaxed": {"by the learned potential": 46, "by DFT, until clearly higher": 13}, "in_PBE0-D3(BJ)": {"bonds_to_the_centre": [{"ligand": "Cl", "count": 1, "distances_Å": {"Ir–Cl": 2.266}, "bond_order": 0.52, "relaxed_force_constant_N_per_m": 242, "ligand's_intrinsic_charge_e": -0.58}, {"ligand": "PF3", "count": 1, "distances_Å": {"Ir–P": 2.15}, "bond_order": 0.95, "relaxed_force_constant_N_per_m": 328, "ligand's_intrinsic_charge_e": 0.12}], "angles_degrees": {"Cl–Ir–P": [176]}, "centre's_charge_e": {"intrinsic": 0.46, "Bader": 0.47}, "centre's_intrinsic_spin_population": 2.01, "dipole_moment_D": 2.3, "highest_filled_level_eV": -7.81, "orbital_gap_eV": 2.94, "zero_point_energy_kJ_per_mol": 30.4, "entropy_at_298_K_J_per_mol_K": 383, "strongest_harmonic_infrared_bands_[cm⁻¹,km/mol]": [[268, 2], [374, 77], [544, 81], [897, 254], [919, 499]], "atoms_Å": "Ir 0.000 0.000 0.000; Cl -2.051 -0.155 0.950; F 3.139 -0.629 0.016; P 2.005 0.087 -0.771; F 2.311 -0.495 -2.182; F 2.695 1.472 -0.948"}}, {"species": "PF3", "name": "phosphorus trifluoride", "formula": "F3P", "smiles": "FP(F)F", "spin": "singlet"}], "notes_on_the_results": {"doubts": ["ωB97M-V's reaction energy is 44 kJ/mol below CCSD(T)'s 313 (both electronic), so the main value is unsure.", "IrCl(PF3) has a degenerate ground state, whose spin–orbit lowering (about 42 kJ/mol to first order) is treated only roughly, and may be missed in part or wholly. Every method shares that error."]}, "run_times": ["search over shapes, conformers and spins, with the learned potential OrbMol-v2, 3 runs (4 to 10 atoms): 13 to 40 s each on 4 vCPUs (AMD EPYC).", "PBE0-D3(BJ) relaxations and vibrations, in our DFT code (10 atoms): 1,160 s on 8 vCPUs (AMD EPYC).", "single points in four functionals, with PBE0's charges and bond orders, in our DFT code (10 atoms): 231 s on 8 vCPUs (AMD EPYC).", "PBE0-D3(BJ) relaxations and vibrations, in our DFT code, 2 runs (4 to 6 atoms): 23 to 6,021 s each on 4 vCPUs (AMD EPYC).", "single points in four functionals, with PBE0's charges and bond orders, in our DFT code, 3 runs (4 to 6 atoms): 13 to 374 s each on 4 vCPUs (AMD EPYC).", "PBE0 single points without and with spin–orbit coupling, in our DFT code (10 atoms): 16 s on 8 vCPUs (AMD EPYC).", "CCSD(T) in a triple-zeta basis, and MP2 in a quadruple-zeta one, in our DFT code, 2 runs (6 to 10 atoms): 518 to 669 s each on 16 vCPUs (AMD EPYC).", "PBE0 single points without and with spin–orbit coupling, in our DFT code, 2 runs (4 to 6 atoms): 4 to 67 s each on 4 vCPUs (AMD EPYC).", "CCSD(T) in a triple-zeta basis, and MP2 in a quadruple-zeta one, in our DFT code (4 atoms): 8 s on 4 vCPUs (AMD EPYC).", "PBE0-D3(BJ) single points of the two unrelaxed fragments, in our DFT code (6 atoms): 26 s on 4 vCPUs (AMD EPYC)."]}